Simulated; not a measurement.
{"formula": "C9H11Cu2N15", "space_group": "P-1", "property": "effective masses", "method": {"name": "r²SCAN+rVV10 without spin–orbit coupling or phonons, as the bare bands' conductivity masses, averaged over each edge's carriers at 300 K", "program": "The DFT code and BoltzTraP2 26.3.1"}, "notes": ["A carrier's mass is the harmonic mean over directions.", "The distance to the next band is the least at one k-point, among the states within 0.1 eV of the edge.", "The moments are held in their order, which a real crystal may have lost at 300 K. Another order, even of nearly the same energy, can halve or double a heavy mass.", "Values are capped at 50 mₑ. A heavier mass is only rough, and the interpolation's noise can make it far too light.", "Coordinates of k are in the reciprocal axes of the conventional cell.", "The remaining notes are on the crystal's structure and ground state.", "r²SCAN makes azides too stable beside N₂. So an azide can seem stable though the real one would release energy by giving off N₂.", "Without a U, the gap in r²SCAN+rVV10 of a compound with moments on an open d shell can be several times too narrow.", "r²SCAN+rVV10 can choose the wrong magnetic order, or give one to a crystal that really has none."], "caution": "Some of these results are doubtful; see the notes after them.", "structure": {"cell": {"a": 7.548, "b": 8.491, "c": 12.72, "alpha": 84.84, "beta": 80.42, "gamma": 72.65}, "sites": [["Cu", "2i", 0.1604, 0.042, 0.4139], ["Cu", "2i", 0.3103, 0.5445, 0.0826], ["C", "2i", 0.0152, 0.1917, 0.9861], ["C", "2i", 0.1062, 0.3815, 0.8858], ["C", "2i", 0.1801, 0.387, 0.3939], ["C", "2i", 0.2069, 0.1426, 0.9711], ["C", "2i", 0.2119, 0.2887, 0.2384], ["C", "2i", 0.2246, 0.4996, 0.3179], ["C", "2i", 0.2771, 0.2248, 0.6506], ["C", "2i", 0.4451, 0.9644, 0.6462], ["C", "2i", 0.4617, 0.2161, 0.6192], ["N", "2i", 0.0461, 0.659, 0.0676], ["N", "2i", 0.1077, 0.8614, 0.5191], ["N", "2i", 0.1103, 0.9404, 0.2625], ["N", "2i", 0.1721, 0.2543, 0.3429], ["N", "2i", 0.2034, 0.7262, 0.5449], ["N", "2i", 0.2297, 0.8606, 0.2017], ["N", "2i", 0.2444, 0.4363, 0.2195], ["N", "2i", 0.2609, 0.2648, 0.9083], ["N", "2i", 0.2704, 0.0651, 0.6676], ["N", "2i", 0.2567, 0.7275, 0.7889], ["N", "2i", 0.2915, 0.5978, 0.5698], ["N", "2i", 0.3363, 0.6591, 0.8566], ["N", "2i", 0.349, 0.7794, 0.1402], ["N", "2i", 0.4168, 0.5872, 0.929], ["N", "2i", 0.4345, 0.9476, 0.3834], ["H", "2i", 0.0807, 0.8696, 0.9688], ["H", "2i", 0.107, 0.4911, 0.8361], ["H", "2i", 0.1506, 0.0315, 0.694], ["H", "2i", 0.1572, 0.3912, 0.4795], ["H", "2i", 0.1528, 0.3284, 0.6623], ["H", "2i", 0.2152, 0.2077, 0.1769], ["H", "2i", 0.2427, 0.6187, 0.3267], ["H", "2i", 0.3063, 0.0333, 0.9991], ["H", "2i", 0.3987, 0.2618, 0.8815], ["H", "2i", 0.4793, 0.8317, 0.6513], ["H", "2i", 0.4777, 0.6836, 0.4013]], "relaxed_in": "r²SCAN+rVV10", "starting_structure": "a measured one from the Crystallography Open Database"}, "values": {"electron_mass_mₑ": "over 50", "electron_masses_by_direction_mₑ": {"at 5° from [11−1]": "over 50", "at 21° from the normal to the bc plane": "over 50", "at 15° from [011]": "over 50"}, "electron_mass_within_layers_mₑ": "over 50", "electron_density_of_states_mass_mₑ": 18, "effective_density_of_conduction_states_at_300_K_per_cm3": 1.9e+21, "conduction_bottom_at": "Γ", "distance_to_the_next_conduction_band_of_its_spin_eV": 0.09, "hole_mass_mₑ": 5.4, "hole_masses_by_direction_mₑ": {"at 21° from [1−1−1]": 3.2, "at 18° from [101]": 5.0, "at 22° from b": 23}, "hole_mass_within_layers_mₑ": 5.7, "hole_density_of_states_mass_mₑ": 4.7, "effective_density_of_valence_states_at_300_K_per_cm3": 2.5e+20, "valence_top_at": "zone-boundary point k = (0, 0.5, 0.5)", "distance_to_the_next_valence_band_of_its_spin_eV": 0.02}, "ground_state": {"method": "r²SCAN+rVV10", "program": "dft", "energy_above_hull_meV_per_atom": 306, "magnetic_order": "antiferromagnetic"}, "notes_on_the_results": {"notes": ["The conduction band comes within 0.02 eV of its bottom at the zone-boundary point k = (0, 0.5, 0.5) too.", "Electrons, whose edge lies at Γ: 75 mₑ at 5° from [11−1], 330 at 21° from the normal to the bc plane and 2000 at 15° from [011], with a harmonic mean of 180. Within the layers the mass runs from 75 mₑ along [11−1] to 1300 at 27° from [1−1−1], with a harmonic mean of 140. Their band comes within 0.02 eV of that edge at the zone-boundary point k = (0, 0.5, 0.5), where the gap counts as direct. Their density-of-states mass, with all bands and valleys, is 17.6 mₑ. At the edge's own wavevector, the next band of its spin lies 0.14 eV higher. Among the states within 0.1 eV of the edge, that vertical distance falls to about 0.09 eV.", "HSE06 puts the valence top at Γ, so the holes' masses may differ from these.", "The gap of these bands, 1.35 eV, is well under HSE06's, 3.13, but HSE06 can overstate the gaps of such compounds, so either may be the nearer.", "The remaining notes are on the crystal's structure and ground state.", "Its volume ends 6% smaller than in the measured structure from which it began. The calculation leaves out thermal and zero-point expansion."], "on_the_method": {"known_error": "We have no test on magnets or on bands as narrow as its electrons' and holes', whose masses depend strongly on the functional, and whose real carriers often hop as small polarons."}}, "run_times": {"this_property": ["r²SCAN+rVV10 single point with band energies, 4 runs (74 atoms, 60 k-points, spin-polarised): from 2.1 min (bands at 42 k-points) to 6.8 min (bands at 213 k-points) on 16 vCPUs (AMD EPYC), summing to 21 min.", "BoltzTraP2, band interpolation and Boltzmann transport (74 atoms, 18 bands, 223 irreducible k-points): 4 s on 4 vCPUs (AMD EPYC).", "Together these used 5.5 vCPU-hours."]}}